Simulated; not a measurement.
{"title": "Selective deposition: binding and first reactions of AsH₃ [arsine] on Si(110), with one H on each top Si atom", "notation": "A star marks what is bound to the surface.", "series": [{"series": "Selective deposition: AsH₃ [arsine] on each surface", "what_changes": "the surface"}, {"series": "Selective deposition: each precursor on Si(110), with one H on each top Si atom", "what_changes": "the precursor"}], "method": {"slab": "The slab was cut from the bulk crystal, with 5 atomic layers and an H-capped back. The lowest layer and its H are held. For this record DFT relaxed all but the 24 held atoms of the slab's 84 (Si₆₀H₂₄), in a periodic cell of 11.53 by 10.87 Å at 90° (1.25 nm²) that is 27.5 Å high.", "dft": "Plane-wave PAW DFT, with a cutoff of 510 eV (around which the plane waves fade out), a 2×2 mesh of k-points shifted from Γ by 0.5 and 0.5 of a step, Gaussian smearing of 0.01 eV and a dipole correction. Each gas is one molecule in a box, at the same cutoff. Structures were converged on r²SCAN+rVV10's own forces, to 0.03 eV/Å unless a doubt says otherwise, by our optimiser, in which a learned potential only chooses the next point. Each energy is then a single point with a search for lower electronic states, magnetic ones included. The values in HSE06-D3(BJ), optB88-vdW, rev-vdW-DF2 and ωB97M-V are such single points on r²SCAN+rVV10's structures, and not those methods' own minima or saddles.", "search_for_poses": "Poses of the whole molecule were proposed by the learned potential PET-MAD-S 1.6.0 and another learned potential, from 208 starts and by brief heating. DFT relaxed 7 of the lowest. The bound state is the lowest that stayed whole, of those and of the reactions' own starts, and a lower one may exist.", "search_for_reactions": "The sorts of reaction were chosen by rule, from the molecule's groups and the face's sites. Each was searched with the potential PET-MAD (PET-MAD-S 1.6, learned from r²SCAN without spin), with D3(BJ) added, from many docked starts at a few sites of each kind and from the lowest poses, by climbing from half-made bonds and by driving them. A second search with a learned potential proposed further paths. DFT followed the likeliest paths of the likeliest sorts, going by their tops and by how firmly their products are held. A product is its own path's, and a lower one may lie at another site. A saddle has a negative curvature in DFT, and was followed down on both sides. No barrier was searched for between the gas, the bound state and a path's own start. A lower path, or another reaction altogether, may exist.", "warnings": "The optimiser's points go through the program's interface for dynamics, which can warn of a trajectory's energy whenever the search jumps to an unrelated structure. A real change of electronic state at a given structure shows against its single point, and is then listed as a doubt.", "states": "All of these are r²SCAN+rVV10's, unless a key names another method. An atom's number is its place in the cell, and a bonded neighbour is any atom within about 1.3 times the sum of the covalent radii, which at a saddle can be a mere contact. Energies count from the surface before the step, with any arriving gas far away. An imaginary wavenumber is from DFT's curvature along a direction that the optimiser's model gave, so its size is a lower limit. Bader's charges are left out where their basins were doubtful, and on a slab with covalent bonds between like atoms, where their signs can mislead. Löwdin's are on another scale, and are too positive by the electrons that their orbitals miss, as their mean shows. A slab's gap and edges are those of the whole thin slab at its k-points, surface states and underside included, so they aren't the material's own. Those points omit Γ, so they can overstate even the slab's gap, and serve only to compare states. Where a molecule has no bound empty level, its LUMO is a state of its box. The dipole is the whole cell's, and is positive where its positive end is on top. Lists of vibrations hold the other atoms still, and so can give a smaller imaginary one. Positions are those of the molecule and the atoms that hold it, with the vacuum along +z."}, "known_errors": ["This method's transition states missed our check against measurements: r²SCAN+rVV10 put 18 of 19, mostly of small molecules on silicon and metals, lower against the gas than experiments do, and was off by 0.38 eV on average (76% of their mean size, or 3.7 decades in a rate at 250 °C), and rev-vdW-DF2 by 0.30 eV (59%). A second check judged r²SCAN+rVV10's mean errors by pass marks that we fixed beforehand. Its measurements are mostly of small molecules, and its desorptions mostly of weakly bound ones, near 200 K. The 55 free-energy barriers to desorption from metals were 22% off, mostly too high, which passes, but is no better than guessing one value for all (rev-vdW-DF2 was 30% off, mostly too low, and misses). Without Au and Ag r²SCAN+rVV10's error is 32%, which would miss. The 31 on bare oxides and graphite were 18% off, which passes (rev-vdW-DF2 was 29% off, and misses). The 20 prefactors of desorption were 1.5 decades off, mostly too high, which only just passes, but is no better than guessing one value for all. The 16 free-energy barriers to a first reaction on metals were 26% off, mostly too low, which misses (rev-vdW-DF2 was 26% off, mostly too low, and misses). The 14 free-energy barriers to a layer's decomposition on metals were 51% off, mostly too high, which misses, and is no better than guessing one value for all (rev-vdW-DF2 was 50% off, and misses). The worst was four times too high, in a perfect layer that left its fragments no free site, and 3 more layers gave no value. The 10 chances that a precursor reacts at a collision were 4.2 decades off, too high in 8, which misses, and is no better than guessing one value for all (rev-vdW-DF2 was 4.0 decades off, too high in 8, and misses). About half of those references are our estimates from the dose that saturates a face, whereas the calculation is for its best site. The 12 chances that H₂ or CH₄ reacts at a collision with a metal were 1.6 decades off, too high in 12, which passes (rev-vdW-DF2 was 1.0 decades off, too high in 10, and passes). The 43 full layers' densities were 27% off, which misses. On metals the outcome was right for 42 of 43 molecules that react on heating, and 18 of 27 that leave whole, which misses. Another 5 of its slowest cases hadn't ended. No rate was checked for a precursor of Mo, Ru or Hf, on a native oxide, or for any precursor on a layer.", "In r²SCAN+rVV10, 39 bound states moved by 0.02 eV on average (1% of the binding), and by 0.2 eV at most. The tops of 34 fastest reactions moved by 0.11 eV (11% of the barrier): four were lower by 0.1 to 0.5 eV, and three were higher, the worst by 0.8 and 1.2 eV. Once a slower reaction's top fell by 0.5 eV, which made it the fastest. Both searches share their potentials and their rules for sites, so they can miss the same path.", "Outside the rates, energies are electronic ones, extrapolated to no smearing, with no zero-point, thermal or entropy terms and no spin–orbit coupling. They hold for this slab and coverage, and the slab's size wasn't varied for this case.", "The face is one ideal slab, without steps, defects or impurities other than any that its description names, and it carries one such molecule in each cell.", "These are calculated steps on ideal slabs, and no forecast of whether or where a film grows, even where the methods agree. A rule that we built on such steps called 22 of 50 published cases of selective deposition rightly (44%), where always saying “no selectivity” gets 25."], "binding": {"value": {"quantity": "adsorption energy, which is negative where it binds. With its sign turned it's the barrier to desorption, if none lies in the way of adsorption", "eV": {"r²SCAN+rVV10": -0.15, "HSE06-D3(BJ)": -0.23, "optB88-vdW": -0.21, "rev-vdW-DF2": -0.15, "ωB97M-V": -0.19}, "agreement": "The slab's 5 methods with dispersion agree on the sign, and span 0.08 eV, or 53% of r²SCAN+rVV10's value."}, "relaxed_poses_above_the_lowest_in_r²SCAN+rVV10_eV": "0.00, 0.00, 0.01, 0.01, 0.02, 0.02, 0.02. These are the relaxations' own energies, before any search for a lower magnetic state.", "held_by": "no bond or hydrogen bond, going by distances", "shortest_distances_Å": {"its As to the face's H": 3.02}, "states": {"the surface alone": {"bonded_neighbours_Å": {"Si53": "H77 1.50, Si56 2.34, Si60 2.34, Si44 2.35", "H77": "Si53 1.50"}, "loewdin_charges_e": {"Si53": 0.14, "H77": -0.05, "mean of all atoms": 0.04}, "gap_eV": {"r²SCAN+rVV10": 2.07, "HSE06-D3(BJ)": 2.5}, "band_edges_from_the_vacuum_eV": {"r²SCAN+rVV10": {"highest_filled": -5.3, "lowest_empty": -3.23}, "HSE06-D3(BJ)": {"highest_filled": -5.52, "lowest_empty": -3.02}}, "dipole_e_Å": 0.0}, "the free molecule": {"bonded_neighbours_Å": {"As85": "H87 1.52, H88 1.52, H86 1.52"}, "loewdin_charges_e": {"As85": 0.09, "mean of all atoms": 0.04}, "homo_lumo_gap_eV": {"r²SCAN+rVV10": 6.8, "HSE06-D3(BJ)": 6.86}}, "the bound molecule": {"bonded_neighbours_Å": {"Si53": "H77 1.50, Si60 2.34, Si56 2.35, Si44 2.35", "H77": "Si53 1.50", "As85": "H87 1.52, H86 1.52, H88 1.52"}, "loewdin_charges_e": {"Si53": 0.14, "H77": -0.06, "As85": 0.08, "mean of all atoms": 0.04}, "gap_eV": {"r²SCAN+rVV10": 2.07, "HSE06-D3(BJ)": 2.5}, "dipole_e_Å": 0.04}}, "vibrations": {"method": "r²SCAN+rVV10, harmonic, with imaginary wavenumbers written as negative", "moving_atoms": "H3As", "zero_point_energy_less_the_reactants_eV": 0.02, "wavenumbers_per_cm": [2199, 2194, 2177, 1015, 1014, 924, 132, 120, 62, 36, 18, 12]}, "positions_Å": "Si44 1.92 2.72 12.96; Si53 1.92 4.08 14.87; Si56 3.84 5.42 14.89; Si60 0.00 5.43 14.88; H77 1.90 3.18 16.06; As85 3.30 4.01 18.60; H86 2.14 4.96 18.40; H87 2.37 2.84 18.84; H88 3.37 4.32 20.09"}, "reactions": [{"sort": "exchange of its H with the face's Si–H", "equation": "Si–H* + AsH₃ → Si–AsH₂* + H₂", "reacting_bonds": {"where_the_path's_search_began": "at a SiH bonded to three Si, with that group's own hydrogen", "bonds_to_form": ["H77–H87", "As85–Si53"], "bonds_to_break": ["Si53–H77", "As85–H87"]}, "outcome": "One saddle was found on the path.", "clusters": "A value “on a cluster” is the slab's in ωB97M-V, plus the named method's less ωB97M-V's on H13AsSi4, which is cut from each structure around the reacting atoms, with H on its 7 cut bonds. A gas is its own cluster. Those runs are the DFT code's, all-electron and scalar-relativistic, with the functionals in x2c-TZVPPall with added diffuse functions, and with no counterpoise correction. CCSD(T) is on restricted Hartree–Fock orbitals, with a frozen core and frozen natural orbitals, in x2c-TZVPPall, and MP2 adds the step to x2c-QZVPPall with diffuse functions, without extrapolating. Whatever the cluster leaves out, such as most of a molecule's binding by dispersion, stays the hybrid's. As a test of the cut, the change from r²SCAN+rVV10 to ωB97M-V in the barrier differs by 0.02 eV between cluster and slab, or 1% of that value.", "values": [{"quantity": "barrier, from the bound molecule to the highest saddle", "eV": {"r²SCAN+rVV10": 2.07, "HSE06-D3(BJ)": 2.09, "optB88-vdW": 1.99, "rev-vdW-DF2": 1.93, "ωB97M-V": 2.46}, "agreement": "The slab's 5 methods with dispersion span 0.53 eV, or 26% of r²SCAN+rVV10's value."}, {"quantity": "energy of the highest saddle, from the reactants apart", "eV": {"r²SCAN+rVV10": 1.92, "CCSD(T) on a cluster": 2.24, "HSE06-D3(BJ)": 1.86, "optB88-vdW": 1.78, "rev-vdW-DF2": 1.77, "ωB97M-V": 2.27}, "agreement": "The slab's 5 methods with dispersion agree on the sign, and span 0.50 eV, or 26% of r²SCAN+rVV10's value."}, {"quantity": "reaction energy with all the products on the surface, from the reactants apart", "eV": {"r²SCAN+rVV10": -0.39, "CCSD(T) on a cluster": -0.41, "HSE06-D3(BJ)": -0.55, "optB88-vdW": -0.48, "rev-vdW-DF2": -0.43, "ωB97M-V": -0.38}, "agreement": "The slab's 5 methods with dispersion agree on the sign, and span 0.17 eV, or 44% of r²SCAN+rVV10's value."}, {"quantity": "reaction energy with the by-product in the gas, from the reactants apart", "eV": {"r²SCAN+rVV10": -0.36, "CCSD(T) on a cluster": -0.35, "HSE06-D3(BJ)": -0.49, "optB88-vdW": -0.41, "rev-vdW-DF2": -0.38, "ωB97M-V": -0.32}, "agreement": "The slab's 5 methods with dispersion agree on the sign, and span 0.17 eV, or 47% of r²SCAN+rVV10's value."}, {"quantity": "desorption energy of the by-product, which includes the surface's relaxation afterwards, with no barrier searched for", "eV": {"r²SCAN+rVV10": 0.04, "CCSD(T) on a cluster": 0.05, "HSE06-D3(BJ)": 0.06, "optB88-vdW": 0.06, "rev-vdW-DF2": 0.05, "ωB97M-V": 0.05}, "agreement": "The slab's 5 methods with dispersion agree on the sign, and span 0.02 eV, about a value near zero."}], "states": [{"state": "the path's start", "is": "a minimum", "energy_eV": -0.15, "lengths_Å": {"H77–H87": 2.72, "As85–Si53": 4.72, "Si53–H77": 1.5, "As85–H87": 1.52}, "bonded_neighbours_Å": {"Si53": "H77 1.50, Si56 2.34, Si60 2.35, Si44 2.35", "H77": "Si53 1.50", "As85": "H88 1.52, H87 1.52, H86 1.52", "H87": "As85 1.52"}, "loewdin_charges_e": {"Si53": 0.14, "H77": -0.05, "As85": 0.09, "H87": 0.01, "mean of all atoms": 0.04}, "gap_eV": {"r²SCAN+rVV10": 2.07, "HSE06-D3(BJ)": 2.5}, "dipole_e_Å": 0.0}, {"state": "the saddle", "is": "a saddle", "energy_eV": 1.92, "lengths_Å": {"H77–H87": 0.94, "As85–Si53": 2.84, "Si53–H77": 1.83, "As85–H87": 1.82}, "angles_deg": {"Si53–H77–H87": 134, "As85–H87–H77": 108, "H77–Si53–As85": 54, "H87–As85–Si53": 63}, "imaginary_wavenumber_per_cm": 895, "bonded_neighbours_Å": {"Si53": "H77 1.83, Si60 2.34, Si56 2.34, Si44 2.37, As85 2.84", "H77": "H87 0.94, Si53 1.83", "As85": "H88 1.52, H86 1.55, H87 1.82, Si53 2.84", "H87": "H77 0.94, As85 1.82"}, "loewdin_charges_e": {"Si53": 0.13, "H77": -0.05, "As85": 0.04, "H87": 0.08, "mean of all atoms": 0.04}, "gap_eV": {"r²SCAN+rVV10": 1.89, "HSE06-D3(BJ)": 2.33}, "dipole_e_Å": -0.02}, {"state": "the path's end", "is": "a minimum", "energy_eV": -0.39, "lengths_Å": {"H77–H87": 0.74, "As85–Si53": 2.4, "Si53–H77": 5.43, "As85–H87": 4.02}, "bonded_neighbours_Å": {"Si53": "Si60 2.34, Si56 2.34, Si44 2.36, As85 2.40", "H77": "H87 0.74", "As85": "H88 1.52, H86 1.52, Si53 2.40", "H87": "H77 0.74"}, "loewdin_charges_e": {"Si53": 0.11, "H77": 0.03, "As85": 0.01, "H87": 0.04, "mean of all atoms": 0.04}, "gap_eV": {"r²SCAN+rVV10": 2.05, "HSE06-D3(BJ)": 2.48}, "dipole_e_Å": 0.0}, {"state": "the surface after the step", "is": "a minimum", "lengths_Å": {"As85–Si53": 2.4}, "bonded_neighbours_Å": {"Si53": "Si60 2.34, Si56 2.34, Si44 2.36, As85 2.40", "As85": "H88 1.52, H86 1.52, Si53 2.40"}, "loewdin_charges_e": {"Si53": 0.11, "As85": 0.01, "mean of all atoms": 0.04}, "gap_eV": {"r²SCAN+rVV10": 2.05, "HSE06-D3(BJ)": 2.48}, "band_edges_from_the_vacuum_eV": {"r²SCAN+rVV10": {"highest_filled": -5.28, "lowest_empty": -3.23}, "HSE06-D3(BJ)": {"highest_filled": -5.51, "lowest_empty": -3.03}}, "dipole_e_Å": 0.0}, {"state": "the leaving gas", "is": "a molecule of H₂", "lengths_Å": {"H77–H87": 0.74}, "bonded_neighbours_Å": {"H77": "H87 0.74", "H87": "H77 0.74"}, "loewdin_charges_e": {"H77": 0.04, "H87": 0.04, "mean of all atoms": 0.04}, "homo_lumo_gap_eV": {"r²SCAN+rVV10": 10.91, "HSE06-D3(BJ)": 11.49}}], "vibrations_at_its_top": {"method": "r²SCAN+rVV10, harmonic, with imaginary wavenumbers written as negative", "moving_atoms": "H4AsSi", "zero_point_energy_less_the_reactants_eV": -0.04, "wavenumbers_per_cm": [2196, 1992, 1853, 1250, 1041, 964, 886, 738, 659, 405, 359, 350, 242, 126, 86, 42, 30, -897]}, "positions_Å": {"the saddle": "Si44 1.92 2.74 12.99; Si53 1.92 4.11 14.92; Si56 3.85 5.43 14.89; Si60 -0.01 5.44 14.87; H77 2.21 2.53 15.79; As85 1.77 3.68 17.72; H86 1.22 4.11 19.11; H87 2.34 2.29 16.69; H88 0.44 3.07 17.34", "the surface after the step": "Si44 1.92 2.71 13.01; Si53 1.91 4.11 14.91; Si56 3.84 5.44 14.86; Si60 0.00 5.45 14.86; As85 1.97 2.99 17.02; H86 2.13 4.34 17.71; H88 0.46 3.05 17.18"}}, {"sort": "scission of its As–H bond", "equation": "AsH₃ → AsH₂* + H*, opening one of the face's Si–Si bonds", "reacting_bonds": {"where_the_path's_search_began": "with the molecule's As brought to a SiH bonded to three Si, and its H to a Si atom bonded to four Si, across the bond between those", "bonds_to_form": ["As85–Si49", "H87–Si46"], "bonds_to_break": ["As85–H87", "Si49–Si46"]}, "outcome": "One saddle was found on the path.", "clusters": "A value “on a cluster” is the slab's in ωB97M-V, plus the named method's less ωB97M-V's on H19AsSi7, which is cut from each structure around the reacting atoms, with H on its 13 cut bonds. A gas is its own cluster. Those runs are the DFT code's, all-electron and scalar-relativistic, with the functionals in x2c-TZVPPall with added diffuse functions, and with no counterpoise correction. CCSD(T) is on restricted Hartree–Fock orbitals, with a frozen core and frozen natural orbitals, in x2c-TZVPPall, and MP2 adds the step to x2c-QZVPPall with diffuse functions, without extrapolating. Whatever the cluster leaves out, such as most of a molecule's binding by dispersion, stays the hybrid's. As a test of the cut, the change from r²SCAN+rVV10 to ωB97M-V in the barrier differs by 0.07 eV between cluster and slab, or 3% of that value.", "values": [{"quantity": "barrier, from the bound molecule to the highest saddle", "eV": {"r²SCAN+rVV10": 2.17, "HSE06-D3(BJ)": 2.03, "optB88-vdW": 2.15, "rev-vdW-DF2": 2.09, "ωB97M-V": 2.29}, "agreement": "The slab's 5 methods with dispersion span 0.26 eV, or 12% of r²SCAN+rVV10's value."}, {"quantity": "energy of the highest saddle, from the reactants apart", "eV": {"r²SCAN+rVV10": 2.02, "CCSD(T) on a cluster": 2.15, "HSE06-D3(BJ)": 1.8, "optB88-vdW": 1.94, "rev-vdW-DF2": 1.94, "ωB97M-V": 2.1}, "agreement": "The slab's 5 methods with dispersion agree on the sign, and span 0.30 eV, or 15% of r²SCAN+rVV10's value."}, {"quantity": "reaction energy with all the products on the surface, from the reactants apart", "eV": {"r²SCAN+rVV10": 0.12, "CCSD(T) on a cluster": 0.1, "HSE06-D3(BJ)": 0.04, "optB88-vdW": 0.02, "rev-vdW-DF2": 0.11, "ωB97M-V": 0.04}, "agreement": "The slab's 5 methods with dispersion agree on the sign, and span 0.10 eV, or 83% of r²SCAN+rVV10's value."}], "states": [{"state": "the saddle", "is": "a saddle", "energy_eV": 2.02, "lengths_Å": {"As85–Si49": 2.36, "H87–Si46": 2.29, "As85–H87": 1.54, "Si49–Si46": 3.74}, "angles_deg": {"H87–As85–Si49": 98, "Si46–Si49–As85": 68, "As85–H87–Si46": 140, "Si49–Si46–H87": 53}, "imaginary_wavenumber_per_cm": 418, "bonded_neighbours_Å": {"Si46": "Si28 2.36, Si37 2.36, Si39 2.36", "Si49": "H73 1.50, Si56 2.35, Si58 2.35, As85 2.36", "As85": "H86 1.50, H88 1.50, H87 1.54, Si49 2.36", "H87": "As85 1.54"}, "loewdin_charges_e": {"Si46": -0.3, "Si49": 0.23, "As85": 0.43, "H87": 0.06, "mean of all atoms": 0.04}, "gap_eV": {"r²SCAN+rVV10": 1.73, "HSE06-D3(BJ)": 2.13}, "dipole_e_Å": 0.56}, {"state": "the path's end", "is": "a minimum", "energy_eV": 0.12, "lengths_Å": {"As85–Si49": 2.38, "H87–Si46": 1.5, "As85–H87": 3.01, "Si49–Si46": 4.06}, "bonded_neighbours_Å": {"Si46": "H87 1.50, Si28 2.34, Si39 2.35, Si37 2.35", "Si49": "H73 1.49, Si56 2.37, Si58 2.37, As85 2.38", "As85": "H86 1.52, H88 1.52, Si49 2.38", "H87": "Si46 1.50"}, "loewdin_charges_e": {"Si46": 0.15, "Si49": 0.22, "As85": 0.0, "H87": -0.09, "mean of all atoms": 0.04}, "gap_eV": {"r²SCAN+rVV10": 2.11, "HSE06-D3(BJ)": 2.54}, "dipole_e_Å": 0.0}]}], "rates": {"about": "Rates are by transition-state theory, from each named method's energies on r²SCAN+rVV10's structures, with a value for each temperature. The spread is the range of the methods' logarithms. rev-vdW-DF2 and optB88-vdW are close kin, so their agreement shows little. Gases are ideal, with their translation, rigid rotation, symmetry number and spin. Calculated vibrations are r²SCAN+rVV10's harmonic ones, of the whole molecule and of the surface's light atoms that it engages. A small imaginary one counts as real, and any under 50 cm⁻¹ is raised to that. Estimated vibrations come from a rule of ours, which turns a gas's rigid motions into soft vibrations and is fitted to calculated ones, so their prefactors are only typical ones. On 919 calculated states, most of them outside that fit, it misses the free energy's thermal part by 12% on average (about 13-fold in a rate at 280 °C), and by far more with bulky ligands, so it's shifted to match a like calculated state where there is one. Every site is taken to cover 0.2 nm², to match the calculated one, to ignore its neighbours and to trap each molecule that strikes it while it's empty. Desorption follows from that by detailed balance. “At once” marks a constant over kT/h, about 10¹³ s⁻¹, where this theory fails and no spread is given. A reaction's rate is how fast an unreacted site is converted for good, if that were its only reaction. A product can fall back until its by-product leaves, or until a further step uses it up, which is assumed to take a second. Only the time that a site spends unreacted is counted, so a rate can exceed that step's. The rate includes the wait for a molecule, so it can't exceed the collisions, and methods that all reach that limit may still differ on the barrier. Tunnelling, other conformers and a weakly bound molecule's free gliding are left out, so the spread isn't the whole error. These are single steps on an ideal face, and not rates of growth.", "celsius": [150, 250, 350, 450], "gas_pressure_Pa": 10, "log10_collisions_with_a_site_per_second": [4.5, 4.4, 4.4, 4.3], "the_whole_molecule": {"vibrations": "calculated", "entropy_of_adsorption_J_per_mol_K_at_250_C_and_1_bar": -108, "desorption": {"log10_rate_constant_per_second": {"r²SCAN+rVV10": ["at once", "at once", "at once", "at once"], "rev-vdW-DF2": ["at once", "at once", "at once", "at once"], "optB88-vdW": [12.7, 12.9, 13.1, 13.1], "HSE06-D3(BJ)": [12.4, 12.7, 12.9, 13.0], "ωB97M-V": [12.9, "at once", "at once", "at once"]}}, "log10_share_of_sites_taken_if_it_did_not_react": {"r²SCAN+rVV10": [-8.9, -9.1, -9.2, -9.2], "rev-vdW-DF2": [-8.9, -9.0, -9.1, -9.2], "optB88-vdW": [-8.2, -8.5, -8.7, -8.8], "HSE06-D3(BJ)": [-8.0, -8.3, -8.5, -8.6], "ωB97M-V": [-8.4, -8.7, -8.8, -8.9], "spread": [0.9, 0.8, 0.7, 0.6]}}, "reactions": [{"equation": "Si–H* + AsH₃ → Si–AsH₂* + H₂", "vibrations": "calculated", "over_its_transition_state_from_the_bound_molecule": {"log10_prefactor_per_second_at_250_C": 11.6, "arrhenius_activation_energy_eV_at_250_C": {"r²SCAN+rVV10": 1.99, "rev-vdW-DF2": 1.85, "optB88-vdW": 1.91, "HSE06-D3(BJ)": 2.01, "ωB97M-V": 2.39}, "log10_rate_constant_per_second": {"r²SCAN+rVV10": [-12.1, -7.6, -4.5, -2.3], "rev-vdW-DF2": [-10.4, -6.2, -3.4, -1.3], "optB88-vdW": [-11.2, -6.8, -3.9, -1.7], "HSE06-D3(BJ)": [-12.4, -7.8, -4.7, -2.4], "ωB97M-V": [-16.8, -11.4, -7.7, -5.0], "spread": [6.4, 5.2, 4.3, 3.7]}}, "log10_reverse_rate_constant_per_second": {"r²SCAN+rVV10": [-17.1, -12.0, -8.5, -6.0], "rev-vdW-DF2": [-15.7, -10.9, -7.6, -5.2], "optB88-vdW": [-16.4, -11.4, -8.1, -5.6], "HSE06-D3(BJ)": [-18.2, -12.8, -9.3, -6.7], "ωB97M-V": [-21.1, -15.2, -11.2, -8.4], "spread": [5.4, 4.3, 3.6, 3.2]}, "desorption_of_its_by_product": {"log10_prefactor_per_second_at_250_C": 11.6, "log10_rate_constant_per_second": {"r²SCAN+rVV10": [12.2, 12.1, 12.0, 12.0], "rev-vdW-DF2": [12.1, 12.0, 12.0, 11.9], "optB88-vdW": [11.9, 11.9, 11.8, 11.8], "HSE06-D3(BJ)": [11.9, 11.9, 11.8, 11.8], "ωB97M-V": [12.0, 12.0, 11.9, 11.8], "spread": [0.3, 0.2, 0.2, 0.2]}}, "log10_chance_that_a_colliding_molecule_reacts_before_it_leaves": {"r²SCAN+rVV10": [-25.5, -21.1, -18.0, -15.8], "rev-vdW-DF2": [-23.8, -19.7, -16.9, -14.8], "optB88-vdW": [-23.9, -19.8, -16.9, -14.9], "HSE06-D3(BJ)": [-24.8, -20.5, -17.6, -15.4], "ωB97M-V": [-29.7, -24.5, -20.9, -18.3], "spread": [5.9, 4.8, 4.0, 3.5]}, "log10_rate_per_site_per_second_if_it_were_the_only_reaction": {"r²SCAN+rVV10": [-21.0, -16.7, -13.7, -11.5], "rev-vdW-DF2": [-19.3, -15.3, -12.5, -10.5], "optB88-vdW": [-19.4, -15.4, -12.6, -10.5], "HSE06-D3(BJ)": [-20.3, -16.1, -13.2, -11.1], "ωB97M-V": [-25.3, -20.1, -16.5, -14.0], "spread": [6.0, 4.8, 4.0, 3.5]}}, {"equation": "AsH₃ → AsH₂* + H*, opening one of the face's Si–Si bonds", "note": "By r²SCAN+rVV10 at 450 °C its product mostly falls back, so its rate rests on the assumed further step, and would be higher if that is quicker.", "vibrations": "calculated and estimated", "over_its_transition_state_from_the_bound_molecule": {"log10_prefactor_per_second_at_250_C": 11.5, "log10_rate_constant_per_second": {"r²SCAN+rVV10": [-14.1, -9.2, -5.9, -3.5], "rev-vdW-DF2": [-13.1, -8.4, -5.2, -2.9], "optB88-vdW": [-13.8, -9.0, -5.7, -3.3], "HSE06-D3(BJ)": [-12.4, -7.8, -4.7, -2.5], "ωB97M-V": [-15.5, -10.3, -6.8, -4.3], "spread": [3.1, 2.5, 2.1, 1.8]}}, "log10_rate_per_site_per_second_if_it_were_the_only_reaction": {"r²SCAN+rVV10": [-23.0, -18.3, -15.1, -13.5], "rev-vdW-DF2": [-22.0, -17.5, -14.4, -13.4], "optB88-vdW": [-22.1, -17.5, -14.4, -12.8], "HSE06-D3(BJ)": [-20.3, -16.1, -13.4, -12.8], "ωB97M-V": [-23.9, -19.0, -15.7, -13.4], "spread": [3.6, 2.9, 2.3, 0.7]}}]}, "run_times": ["placing of the adsorbate's starts, by geometry alone: 3 s on 4 vCPUs (AMD EPYC).", "relaxations with a learned potential, and not DFT, 2 runs (88 atoms): 1 to 15 s each on one shared H100.", "anneals by molecular dynamics, and relaxations with a learned potential, and not DFT, 3 runs (86 to 88 atoms): 39 to 80 s each on one shared H100.", "search for poses with the learned potential PET-MAD-S 1.6.0 and D3 (88 atoms): 762 s on 16 vCPUs (AMD EPYC).", "r²SCAN+rVV10 relaxation, with the learned potential PET-MAD choosing the steps, 14 runs (84 to 88 atoms): 36 to 132 s each on 16 vCPUs (AMD EPYC, Intel Xeon).", "r²SCAN+rVV10 single point, with a search for lower electronic states, 14 runs (84 to 88 atoms): 51 to 440 s each on 16 vCPUs (AMD EPYC, Intel Xeon).", "r²SCAN+rVV10 relaxation of a molecule in the DFT code, with the learned potential PET-MAD choosing the steps, 2 runs (2 to 4 atoms): 46 to 185 s each on 8 vCPUs (Intel Xeon).", "r²SCAN+rVV10 single point of a molecule in the DFT code, with a search for lower electronic states, 2 runs (2 to 4 atoms): 21 to 82 s each on 8 vCPUs (Intel Xeon).", "search for the step's paths with the learned potential PET-MAD and D3(BJ), 2 runs (88 atoms): 2,104 to 2,959 s each on 16 vCPUs (AMD EPYC).", "first guesses at the step's saddles with the learned potential PET-MAD and D3(BJ), 2 runs (88 atoms): 212 to 286 s each on 16 vCPUs (AMD EPYC).", "searches for saddles and their ends with a learned potential, and not DFT, 6 runs (88 atoms): 10 to 165 s each on one shared H100.", "turning groups about their bonds, with no energies, 2 runs: 2 to 3 s each on 4 vCPUs (AMD EPYC).", "checks of the proposed structures with the learned potential PET-MAD and D3(BJ), 2 runs (88 atoms): 123 to 199 s each on 8 vCPUs (AMD EPYC).", "r²SCAN+rVV10 search for saddles and their ends in the DFT code, with the learned potential PET-MAD choosing the steps, 2 runs (88 atoms): 745 to 1,214 s each on 32 vCPUs (AMD EPYC, Intel Xeon).", "rev-vdW-DF2 single point of a molecule in the DFT code, with a search for lower electronic states, 2 runs (2 to 4 atoms): 42 to 46 s each on 8 vCPUs (Intel Xeon).", "optB88-vdW single point of a molecule in the DFT code, with a search for lower electronic states, 2 runs (2 to 4 atoms): 38 to 43 s each on 8 vCPUs (Intel Xeon).", "HSE06-D3(BJ) single point of a molecule in the DFT code, with a search for lower electronic states, 2 runs (2 to 4 atoms): 10 to 48 s each on 8 vCPUs (Intel Xeon).", "ωB97M-V single point of a molecule in the DFT code, with a search for lower electronic states, 2 runs (2 to 4 atoms): 79 to 125 s each on 8 vCPUs (Intel Xeon).", "rev-vdW-DF2 single point, with a search for lower electronic states, 2 runs (84 to 88 atoms): 33 to 43 s each on 16 vCPUs (AMD EPYC).", "optB88-vdW single point, with a search for lower electronic states, 2 runs (84 to 88 atoms): 45 to 82 s each on 16 vCPUs (AMD EPYC, Intel Xeon).", "HSE06-D3(BJ) single point, with a search for lower electronic states, 2 runs (84 to 88 atoms): 248 to 318 s each on 16 vCPUs (AMD EPYC).", "ωB97M-V single point, with a search for lower electronic states, 2 runs (84 to 88 atoms): 2,460 to 3,301 s each on 16 vCPUs (Intel Xeon).", "rev-vdW-DF2 single points on 3 structures in the DFT code, with a search for lower electronic states (88 atoms): 318 s on 16 vCPUs (Intel Xeon).", "optB88-vdW single points on 3 structures in the DFT code, with a search for lower electronic states (88 atoms): 143 s on 16 vCPUs (AMD EPYC).", "HSE06-D3(BJ) single points on 3 structures in the DFT code, with a search for lower electronic states (88 atoms): 1,193 s on 16 vCPUs (Intel Xeon).", "ωB97M-V single points on 3 structures in the DFT code, with a search for lower electronic states (88 atoms): 13,613 s on 16 vCPUs (Intel Xeon).", "rev-vdW-DF2 single points on 4 structures in the DFT code, with a search for lower electronic states (88 atoms): 156 s on 16 vCPUs (AMD EPYC).", "optB88-vdW single points on 4 structures in the DFT code, with a search for lower electronic states (88 atoms): 167 s on 16 vCPUs (AMD EPYC).", "HSE06-D3(BJ) single points on 4 structures in the DFT code, with a search for lower electronic states (88 atoms): 1,184 s on 16 vCPUs (AMD EPYC).", "ωB97M-V single points on 4 structures in the DFT code, with a search for lower electronic states (88 atoms): 4,964 s on 16 vCPUs (AMD EPYC).", "r²SCAN+rVV10 force constants by finite differences in the DFT code, 7 runs (84 to 88 atoms): 160 to 1,363 s each on 16 vCPUs (AMD EPYC, Intel Xeon).", "r²SCAN+rVV10 force constants by finite differences in the DFT code, 2 runs (2 to 4 atoms): 53 to 244 s each on 8 vCPUs (AMD EPYC, Intel Xeon).", "single points of a molecule or a capped cluster in HSE06-D3(BJ), ωB97M-V, r²SCAN+rVV10, in a triple-zeta basis, in the DFT code, 11 runs (2 to 27 atoms): 7 to 56 s each on 8 vCPUs (AMD EPYC, Intel Xeon).", "CCSD(T) of a molecule or a capped cluster in a triple-zeta basis, with MP2 in a quadruple-zeta one, in the DFT code, 3 runs (2 to 14 atoms): 4 to 82 s each on 8 vCPUs (AMD EPYC, Intel Xeon).", "CCSD(T) of a molecule or a capped cluster in a triple-zeta basis, with MP2 in a quadruple-zeta one, in the DFT code, 8 runs (16 to 27 atoms): 41 to 563 s each on 16 vCPUs (AMD EPYC, Intel Xeon)."]}